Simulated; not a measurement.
{"formula": "CaMnF4", "space_group": "P4/nbm", "property": "altermagnetism and spin splitting", "method": {"name": "r²SCAN+U (U = 1.7 eV on Mn)", "program": "dft", "known_error": "Its classing of a given order agreed with a second analysis for all 137 antiferromagnets in our tests, so it is as sure as the calculated order and structure."}, "notes": ["These values belong to the calculated collinear order, which may well not be the real one, and another order would have others.", "In the calculated order, spins are opposed in all of the Mn–Mn pairs at 3.81 Å and in none at 5.30 Å. The real crystal's pattern can be another.", "The remaining notes are on the crystal's structure and ground state.", "In our tests on five chlorides and bromides, the gap in r²SCAN with a U was up to 1.5 eV too narrow. We have tested no fluoride, whose gap may be several eV too narrow.", "r²SCAN+U can choose the wrong magnetic order, or give one to a crystal that really has none."], "caution": "The crystal's structure or ground state is in some doubt; see the notes after the results.", "values": {"is_altermagnet": false, "largest_spin_moment_within_a_sphere_μB": 4.23}, "structure": {"origin_choice": 2, "cell": {"a": 5.39, "c": 5.301}, "sites": [["Ca", "2a", 0.25, 0.25, 0], ["Mn", "2d", 0.75, 0.25, 0.5], ["F", "8m", 0.0399, 0.9601, 0.251]], "relaxed_in": "r²SCAN+U (U = 1.7 eV on Mn)", "starting_structure": "a calculated one from the Alexandria database"}, "ground_state": {"method": "r²SCAN+U", "program": "dft", "energy_above_hull_meV_per_atom": 13, "magnetic_order": "antiferromagnetic"}, "notes_on_the_results": {"notes": ["It isn't an altermagnet, since an inversion takes one spin's atoms to the other's, which makes the two spins' bands the same at every k-point. None of the orders that were searched is one.", "The remaining notes are on the crystal's structure and ground state.", "The crystal's relaxation moved far from the starting structure.", "The crystal's relaxation began in space group Pnc2 with 12 atoms in the primitive cell, and ended within 0.03 Å of the higher symmetry of space group P4/nbm."]}}